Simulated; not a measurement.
{"material": "amorphous Al₇₉Ba₂₁ oxide", "nominal_atomic_percent": {"Al": 32.99, "Ba": 8.77, "O": 58.25}, "how_its_cells_were_made": "The learned potential PET-MAD-S 1.6 cooled 6 melts of about 102 atoms (starting temperature 3500 to 3900 K) at 76 to 86 K/ps, with its pressure corrected to DFT's, to 45% of their starting temperature, and then to 300 K in a few ps. VASP, in r²SCAN+rVV10 without spin, then relaxed each glass's atoms and volume at 0 K. Springs kept the hot anions from pairing. So fast a quench leaves more disorder than a real glass has, and the composition may really crystallise or unmix.", "cells": 6, "density": {"method": "The volume that VASP's r²SCAN+rVV10 gave after the learned potential's quench.", "known_error": "It was 4% from the measured density (root mean square) in 45 oxide glasses and dense films.", "g_per_cm3": 3.64}, "thermal_conductivity": {"method": "Calculated by the harmonic theory of Allen and Feldman, in r²SCAN+rVV10 without spin, by our plane-wave PAW DFT code. That relaxed each cell's atoms again at its volume, to 0.003 eV/Å, and found its force constants by perturbation theory, at 500 eV and Γ. They were interpolated to 4×4×4 wavevectors, with the long-ranged forces of the Born charges. A mode's diffusivity sums its couplings to the others by the heat flux, and we gave that sum's delta function a Gaussian's standard deviation of 1.3 meV, which is four spacings of the lower half of the modes. The modes have Bose–Einstein statistics, and the structure is frozen at every temperature. Anharmonicity, the long free paths of sound waves, any electrons' heat and a film's interfaces are left out.", "known_error": "It usually reads low, and it failed its check on films. For about 55 bulk oxide glasses at room temperature, it gave a median 0.8 of the measured value, and 0.65 to 1.1 for eight in ten. About a quarter of those were measured as diffusivities, which we multiplied by our own heat capacities. For 19 oxide and nitride films the median was 0.8 too, but that range was 0.5 to 1.6, and it predicted the changes between one laboratory's films no better than assuming none. In–Zn and In–Ga–Zn oxides read 0.45 to 0.75, and no oxide of Hf or Zr could be checked. Other temperatures are nearly unchecked, and the cold values can be much lower still, as Si₃N₄'s was at 100 K.", "numerical_tests": "In tests on three to fourteen oxide cells each, other k-points, a higher cutoff or HSE06 moved the value at 300 K by under 2%. Twice the atoms moved Al₂O₃'s by 2%, and SiO₂'s by −1 ± 8%. VASP's force constants, with our own sum, agreed within 3% in two cells.", "cautions": ["Some of these results are doubtful; see the notes after them."], "at_300_k_w_per_m_k": 0.872, "its_standard_error_over_the_cells": 0.02, "by_cell_at_300_k_w_per_m_k": {"1": 0.837, "2": 0.935, "3": 0.844, "4": 0.867, "5": 0.853, "6": 0.899}, "thermal_diffusivity_at_300_k_mm2_per_s": 0.426, "by_temperature_w_per_m_k": {"100 K": 0.39, "150 K": 0.573, "200 K": 0.706, "250 K": 0.802, "300 K": 0.872, "400 K": 0.963, "500 K": 1.02, "600 K": 1.05}, "notes_on_the_results": {"cautions": ["In cells 2 and 4, some interpolated modes away from Γ are imaginary, and are left out."]}}, "minimum_thermal_conductivity": {"method": "Cahill and Pohl's formula, for comparison, with the speeds of sound from Voigt's averages of VASP's r²SCAN+rVV10 elastic constants. For those a learned potential proposed how the ions follow a strain.", "known_error": "For about 75 oxides and nitrides, the value at 300 K was a median 1.0 times the measured one, and 0.7 to 1.6 for eight in ten. Such cells' Young's moduli average about a fifth under the measured ones, so the speeds are probably a tenth low.", "longitudinal_and_transverse_speeds_km_per_s": [5.65, 3.06], "at_300_k_w_per_m_k": 0.99, "at_high_temperature_w_per_m_k": 1.1}, "thermodynamics": {"method": "Our harmonic sums over the same r²SCAN+rVV10 modes of our DFT code, at constant volume.", "known_error": "They weren't checked against measurements. They leave out anharmonicity, expansion, the glass transition and the configurational entropy.", "heat_capacity_j_per_g_k": {"100 K": 0.216, "150 K": 0.328, "200 K": 0.423, "250 K": 0.501, "300 K": 0.562, "400 K": 0.647, "500 K": 0.699, "600 K": 0.732}, "vibrational_entropy_at_300_k_j_per_k_and_mole_of_atoms": 17.2, "zero_point_energy_mev_per_atom": 82.3}, "vibrations": {"method": "Our sums over the same harmonic r²SCAN+rVV10 modes and Allen–Feldman diffusivities of our DFT code, with the cells pooled. A participation ratio is 1 where all atoms share a mode's energy equally.", "known_error": "They weren't checked against measurements. In four cells of various glasses, VASP's wavenumbers agreed within about 5 cm⁻¹ (root mean square). So small a cell describes the lowest band poorly, and overstates a localised mode's participation ratio.", "columns": ["per cent of the modes", "their mean diffusivity in mm²/s", "per cent of the conductivity at 300 K", "their mean participation ratio at Γ", "per cent of the infrared intensity at Γ, by the Born charges of every cell"], "by_wavenumber_per_cm": {"0 to 100": [8.9, 0.489, 14.9, 0.11, 1.4], "100 to 200": [13.4, 0.503, 22.2, 0.41, 3.5], "200 to 300": [14.4, 0.524, 23.0, 0.48, 4.8], "300 to 400": [13.7, 0.493, 18.4, 0.46, 9.1], "400 to 500": [9.7, 0.365, 8.4, 0.43, 7.3], "500 to 600": [8.5, 0.274, 4.6, 0.33, 9.8], "600 to 700": [10.3, 0.242, 4.0, 0.3, 19.7], "700 to 800": [8.4, 0.198, 2.2, 0.22, 20.3], "800 to 900": [7.9, 0.202, 1.6, 0.16, 16.2], "900 to 1000": [4.4, 0.187, 0.7, 0.09, 6.9], "1000 to 1100": [0.5, 0.066, 0.0, 0.03, 0.9]}}, "dielectric_response": {"method": "Perturbation theory in r²SCAN+rVV10 by our DFT code, on a shifted 2×2×2 mesh, with the ions' part from the harmonic modes at Γ. One soft mode can dominate that part in a cell, so these are medians over every cell.", "known_error": "These weren't themselves checked against measurements. In 356 oxide cells both constants were a median 2% above those of a method in VASP, whose static constant erred by about 25% against measured oxides. That one was 1.6 to 1.8 times too high for five of nine films with much La or Zr, and only 0.4 to 0.6 of the four highest measured constants, those of Nb₂O₅, SrTa₂O₆, LaLuO₃ and a bismuth borate.", "electronic_dielectric_constant": 2.81, "static_dielectric_constant": 9.57, "mean_born_charges_e": {"Al": 2.59, "Ba": 2.61, "O": -1.86}}, "run_times": ["r²SCAN+rVV10 relaxation, perturbation theory with a field and Allen–Feldman sums in our DFT code, 6 runs (98 to 103 atoms): 398 to 526 s each on 16 vCPUs (AMD EPYC, Intel Xeon)."]}